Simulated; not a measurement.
{"formula": "Ca2Cu4GaSn3", "space_group": "P-4m2", "property": "electric field gradients and quadrupole couplings", "method": {"name": "r²SCAN", "program": "dft", "known_error": "In our tests on 74 crystals, 83 quadrupole couplings of various elements lay typically 10% from the measured ones, and within 25% four times in five, though small ones can be far off."}, "notes": ["The gradients are for atoms at rest. Vzz is the tensor's principal value of largest size. A coupling is the size of eQVzz/h, for the isotope's tabulated quadrupole moment Q (Stone, IAEA, INDC(NDS)-0833, 2021). A site's number counts its element's sites in the structure's order.", "Spin–orbit coupling is left out, which can move the gradients at and beside Sn. In our tests it moved some heavy elements' by next to nothing, and Bi's in Bi₂Se₃ by over half."], "caution": "Some of these results are doubtful; see the notes after them.", "values": {"sites": {"Ca": {"Vzz_1e21_V_per_m2": 1.0, "asymmetry": 0.26, "isotope": "43Ca", "quadrupole_coupling_size_MHz": 0.988, "highest_NQR_line_MHz": 0.21}, "Cu1": {"Vzz_1e21_V_per_m2": -0.2, "asymmetry": 0.0, "Vzz_axis": "along c", "isotope": "63Cu", "quadrupole_coupling_size_MHz": 1.04, "highest_NQR_line_MHz": 0.52}, "Cu2": {"Vzz_1e21_V_per_m2": -0.04}, "Cu3": {"Vzz_1e21_V_per_m2": 1.05, "asymmetry": 0.83, "Vzz_axis": "at right angles to c", "isotope": "63Cu", "quadrupole_coupling_size_MHz": 5.59, "highest_NQR_line_MHz": 3.1}, "Ga": {"Vzz_1e21_V_per_m2": -4.33, "asymmetry": 0.0, "isotope": "69Ga", "quadrupole_coupling_size_MHz": 17.9, "highest_NQR_line_MHz": 8.95}, "Sn1": {"Vzz_1e21_V_per_m2": -10.7, "asymmetry": 0.0}, "Sn2": {"Vzz_1e21_V_per_m2": 0.77, "asymmetry": 0.43}}}, "structure": {"cell": {"a": 4.313, "c": 10.758}, "sites": [["Ca", "2g", 0, 0.5, 0.2477], ["Cu", "1a", 0, 0, 0], ["Cu", "1b", 0.5, 0.5, 0], ["Cu", "2g", 0, 0.5, 0.6308], ["Ga", "1c", 0.5, 0.5, 0.5], ["Sn", "1d", 0, 0, 0.5], ["Sn", "2g", 0, 0.5, 0.8675]], "relaxed_in": "r²SCAN", "starting_structure": "a calculated one from the Alexandria database"}, "ground_state": {"method": "r²SCAN", "program": "dft", "energy_above_hull_meV_per_atom": 39, "magnetic_order": "none"}, "notes_on_the_results": {"notes": ["At Cu2, a coarser mesh of k-points changes the gradient by 16%.", "At Cu3, a coarser mesh of k-points changes the gradient by 7%.", "By Löwdin's projections, Cu1's d orbitals hold 9.74 electrons, and dxy + dx²−y² − (dxz + dyz)/2 − dz² is +0.01, with z along the axis of Vzz; Cu2's d orbitals hold 9.74 electrons, and dxy + dx²−y² − (dxz + dyz)/2 − dz² is +0.01, with z along the axis of Vzz; Cu3's d orbitals hold 9.73 electrons, and dxy + dx²−y² − (dxz + dyz)/2 − dz² is 0.00, with z along the axis of Vzz. These counts move charge from anions to cations, so they compare only between sites with like neighbours, and to about 0.03 electron. A positive imbalance makes Vzz more positive, but uneven p orbitals, which aren't counted, often outweigh it.", "At Ca, Ga, Sn1 and Sn2, a coarser mesh of k-points may change the gradient by up to a quarter, or by 0.04 × 10²¹ V/m² where it is small.", "At Cu2 the asymmetry comes out as 0.00, with Vzz along c, and 63Cu's coupling and highest NQR line as 0.191 and 0.096 MHz. Only Vzz is given as a value, and it shows only that the gradient is near zero, since in a metal so small a one may be mostly the k-mesh's noise.", "Where the asymmetry is near 1, Vzz's sign and axis say little."]}, "run_times": {"this_property": ["r²SCAN single point with electric field gradients, 2 runs (10 atoms): 31 s (1,960 k-points) and 37 s (968 k-points) on 16 vCPUs.", "r²SCAN single point (10 atoms, 432 k-points): 94 s on 4 vCPUs (Intel Xeon).", "Together these used 24 vCPU-minutes."]}}